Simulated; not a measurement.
{"formula": "Mg3ZnV8O16", "space_group": "C2", "property": "phonon spectrum", "method": {"name": "harmonic phonons by finite displacements in r²SCAN+U", "program": "The DFT code for the forces and phonopy 4.13 for the interpolation, with our own scripts for the force constants and sums", "known_error": "In our tests of r²SCAN on magnetic insulators, mostly with a U, the highest optical frequency at Γ, without any longitudinal shift, was typically 1% from the measured one and at worst 35% (17 crystals), and the entropy, which lacks the spins' part, up to 22% too low (4)."}, "notes": ["The force constants are from frozen waves at 6 distinct wavevectors, on a superlattice that is at least 11 Å across.", "The LO–TO splitting is from Born charges and ε∞ found by perturbation theory with PBEsol+U, on the crystal as relaxed in PBEsol+U, with a U of 2.4 eV on V, so the longitudinal modes and the highest frequency are less sure than the rest.", "The optical frequencies at Γ are without the shift of the longitudinal modes.", "The sums over the modes are given whether or not the crystal survives to each temperature, and leave out anharmonicity, thermal expansion and the spins' part.", "But for a few atoms, the crystal's cell is nearly 2 copies of a smaller one.", "The smaller cell's bands and phonon branches are folded into this one's zone, so a gap may be direct, or a state or mode lie at Γ, only by that folding.", "An instability between the calculated wavevectors could be missed, as could a weak one to a uniform strain.", "The Debye temperature is that of a Debye spectrum with the same mean frequency, and can lie far from the usual one, which rests on the sound waves.", "The dispersion's lines are in the reciprocal axes of the conventional cell, and run from Γ up to the wave that doubles the primitive cell. A point with * is interpolated, which is least sure for the lowest branches, and can make a real mode imaginary. At ζ = 0 the longitudinal modes have their shift for that direction.", "Wavevectors q are in the reciprocal axes of the conventional cell.", "The remaining notes are on the crystal's structure and ground state.", "In our tests on oxides, the gap in r²SCAN with a U missed measured ones by 0.5 eV on average, and was about as often too wide as too narrow.", "r²SCAN+U can choose the wrong magnetic order, or give one to a crystal that really has none.", "With a U, an order of the d orbitals can distort a crystal far more than it really does."], "caution": "Some of these results are doubtful; see the notes after them.", "structure": {"cell": {"a": 8.468, "b": 8.34, "c": 8.468, "beta": 90}, "sites": [["Mg", "2a", 0, 0, 0], ["Mg", "4c", 0.2499, 0.2499, 0.749], ["Zn", "2b", 0, 0.4998, 0.5], ["V", "4c", 0.124, 0.1249, 0.3745], ["V", "4c", 0.1238, 0.3755, 0.1258], ["V", "4c", 0.1241, 0.625, 0.874], ["V", "4c", 0.1239, 0.8753, 0.6252], ["O", "4c", 0.1115, 0.8857, 0.3807], ["O", "4c", 0.1118, 0.3854, 0.8806], ["O", "4c", 0.1196, 0.1146, 0.611], ["O", "4c", 0.12, 0.615, 0.1111], ["O", "4c", 0.1307, 0.1357, 0.1385], ["O", "4c", 0.1308, 0.6353, 0.6381], ["O", "4c", 0.1389, 0.3649, 0.3702], ["O", "4c", 0.1388, 0.8648, 0.8693]], "relaxed_in": "r²SCAN+U (U = 1 eV on V)", "starting_structure": "a guess, made by putting other elements into another crystal's structure, and relaxing or resizing it with learned potentials"}, "values": {"has_imaginary_modes": false, "highest_frequency_cm-1": 694, "optical_frequencies_at_gamma_cm-1": [135, 135, 149, 149, 170, 181, 182, 185, 190, 198, 216, 218, 227, 231, 234, 241, 250, 258, 259, 261, 273, 296, 296, 303, 303, 330, 340, 356, 357, 358, 360, 363, 370, 374, 385, 394, 396, 396, 399, 401, 407, 412, 413, 416, 417, 419, 421, 421, 436, 437, 439, 441, 441, 445, 446, 447, 472, 473, 509, 511, 517, 544, 550, 554, 559, 566, 567, 576, 594, 596, 597, 604, 605, 614, 617, 626, 635, 642, 648, 652, 676], "highest_longitudinal_frequency_at_gamma_cm-1": 692, "frequencies_at_zone_boundary_cm-1": {"q = (0, 0, 1/2)": [77, 80, 85, 87, 138, 148, 162, 168, 171, 175, 185, 196, 198, 199, 205, 221, 234, 236, 238, 244, 253, 254, 256, 259, 287, 289, 300, 331, 351, 355, 359, 362, 363, 368, 368, 375, 376, 380, 388, 389, 398, 399, 404, 406, 410, 411, 415, 416, 420, 421, 425, 426, 431, 431, 442, 445, 460, 462, 463, 470, 513, 520, 524, 525, 531, 540, 551, 556, 568, 568, 591, 593, 600, 602, 607, 607, 614, 619, 622, 632, 662, 673, 681, 684], "q = (1/2, 1/2, 0)": [98, 102, 113, 119, 148, 162, 166, 171, 182, 186, 189, 193, 199, 210, 216, 219, 221, 224, 228, 236, 238, 263, 272, 284, 299, 306, 315, 330, 348, 351, 354, 356, 361, 363, 366, 367, 370, 376, 384, 384, 396, 399, 405, 408, 410, 414, 419, 420, 421, 422, 425, 426, 433, 436, 443, 444, 455, 456, 463, 474, 521, 524, 530, 534, 536, 540, 546, 549, 567, 576, 584, 586, 590, 595, 600, 601, 616, 617, 632, 635, 662, 665, 685, 691], "q = (1/2, 1/2, 1/2)": [105, 108, 111, 112, 138, 144, 150, 160, 179, 180, 187, 194, 195, 215, 222, 223, 236, 237, 239, 250, 256, 261, 271, 274, 287, 296, 296, 332, 338, 343, 362, 362, 368, 369, 370, 372, 374, 376, 378, 382, 396, 398, 404, 404, 410, 412, 415, 416, 421, 421, 423, 424, 431, 432, 447, 449, 463, 468, 476, 479, 514, 517, 526, 528, 532, 534, 544, 550, 566, 574, 584, 589, 590, 594, 601, 604, 612, 614, 626, 631, 669, 672, 693, 694], "q = (1, 0, 0)": [125, 135, 135, 146, 149, 150, 154, 157, 184, 192, 201, 217, 225, 227, 230, 230, 234, 244, 248, 249, 259, 261, 261, 295, 298, 299, 307, 308, 331, 331, 338, 343, 347, 363, 365, 369, 377, 377, 384, 385, 390, 394, 400, 401, 418, 420, 420, 421, 431, 433, 435, 437, 439, 440, 440, 441, 444, 444, 453, 454, 539, 542, 546, 547, 548, 552, 552, 557, 566, 567, 572, 582, 596, 597, 599, 610, 627, 628, 634, 641, 645, 646, 646, 657], "q = (1, 0, 1/2)": [132, 142, 143, 157, 158, 159, 160, 163, 177, 183, 194, 197, 202, 213, 218, 221, 222, 229, 241, 259, 273, 278, 280, 280, 296, 299, 313, 331, 337, 340, 344, 346, 350, 356, 360, 366, 373, 375, 381, 387, 392, 395, 401, 401, 415, 418, 419, 420, 429, 430, 432, 434, 437, 439, 444, 446, 451, 453, 453, 455, 531, 532, 540, 544, 549, 551, 556, 560, 564, 567, 570, 588, 588, 590, 592, 601, 630, 630, 640, 648, 650, 651, 654, 659]}, "dispersion_cm-1": {"(ζ, 0, 0)": {"ζ = 0": [0, 0, 0, 135, 135, 149, 149, 171, 181, 182, 185, 193, 198, 217, 218, 228, 231, 236, 241, 252, 258, 259, 261, 273, 296, 296, 303, 303, 330, 340, 356, 357, 359, 360, 363, 370, 374, 385, 394, 396, 396, 399, 402, 407, 412, 413, 416, 419, 421, 421, 424, 436, 437, 439, 441, 442, 445, 447, 472, 473, 509, 511, 517, 543, 550, 550, 555, 559, 567, 567, 576, 595, 596, 597, 604, 605, 617, 626, 635, 642, 648, 652, 676, 683], "ζ = 1/2*": [79, 86, 136, 145, 149, 155, 159, 169, 173, 184, 192, 194, 200, 203, 213, 220, 225, 235, 243, 251, 256, 261, 273, 276, 285, 306, 315, 318, 335, 345, 345, 358, 359, 364, 368, 370, 376, 383, 388, 390, 391, 394, 402, 404, 410, 414, 415, 418, 421, 428, 430, 433, 435, 440, 441, 445, 447, 454, 461, 463, 521, 525, 531, 534, 543, 551, 552, 558, 565, 570, 582, 586, 590, 595, 602, 611, 615, 625, 634, 642, 652, 655, 664, 680], "ζ = 1": [125, 135, 135, 146, 149, 150, 154, 157, 184, 192, 201, 217, 225, 227, 230, 230, 234, 244, 248, 249, 259, 261, 261, 295, 298, 299, 307, 308, 331, 331, 338, 343, 347, 363, 365, 369, 377, 377, 384, 385, 390, 394, 400, 401, 418, 420, 420, 421, 431, 433, 435, 437, 439, 440, 440, 441, 444, 444, 453, 454, 539, 542, 546, 547, 548, 552, 552, 557, 566, 567, 572, 582, 596, 597, 599, 610, 627, 628, 634, 641, 645, 646, 646, 657]}, "(0, ζ, 0)": {"ζ = 0": [0, 0, 0, 135, 135, 149, 149, 170, 181, 182, 186, 190, 198, 216, 218, 227, 231, 234, 241, 250, 258, 259, 261, 281, 296, 296, 303, 303, 330, 340, 356, 358, 358, 360, 363, 370, 375, 385, 396, 396, 399, 401, 404, 407, 413, 416, 417, 417, 419, 421, 436, 437, 439, 441, 441, 445, 446, 447, 467, 472, 509, 511, 517, 529, 544, 550, 554, 559, 566, 569, 576, 594, 596, 597, 604, 614, 617, 626, 635, 642, 648, 652, 676, 692], "ζ = 1/2*": [85, 88, 137, 143, 152, 156, 160, 169, 172, 182, 189, 189, 192, 211, 211, 216, 219, 228, 239, 254, 256, 275, 277, 278, 279, 304, 315, 319, 334, 343, 346, 353, 364, 366, 370, 374, 382, 383, 386, 390, 392, 394, 396, 406, 411, 419, 419, 421, 422, 424, 425, 428, 441, 443, 445, 448, 450, 454, 457, 461, 521, 524, 529, 534, 544, 546, 554, 555, 561, 577, 581, 584, 593, 594, 597, 608, 612, 624, 640, 650, 655, 656, 665, 686], "ζ = 1": [125, 135, 135, 146, 149, 150, 154, 157, 184, 192, 201, 217, 225, 227, 230, 230, 234, 244, 248, 249, 259, 261, 261, 295, 298, 299, 307, 308, 331, 331, 338, 343, 347, 363, 365, 369, 377, 377, 384, 385, 390, 394, 400, 401, 418, 420, 420, 421, 431, 433, 435, 437, 439, 440, 440, 441, 444, 444, 453, 454, 539, 542, 546, 547, 548, 552, 552, 557, 566, 567, 572, 582, 596, 597, 599, 610, 627, 628, 634, 641, 645, 646, 646, 657]}, "(0, 0, ζ)": {"ζ = 0": [0, 0, 0, 135, 135, 149, 149, 172, 181, 183, 185, 191, 198, 218, 219, 227, 231, 235, 241, 251, 258, 261, 261, 273, 296, 296, 303, 303, 330, 340, 356, 357, 359, 360, 363, 370, 374, 385, 394, 396, 396, 399, 403, 407, 412, 413, 417, 419, 421, 421, 423, 436, 437, 439, 441, 442, 445, 447, 472, 473, 508, 511, 517, 543, 548, 550, 556, 559, 566, 567, 576, 596, 596, 600, 604, 605, 614, 626, 634, 642, 648, 651, 676, 685], "ζ = 1/4*": [41, 44, 74, 114, 118, 156, 160, 170, 178, 186, 190, 192, 199, 205, 214, 221, 229, 235, 240, 246, 252, 258, 258, 265, 291, 293, 298, 323, 340, 354, 356, 359, 360, 363, 364, 372, 375, 382, 392, 395, 398, 400, 402, 407, 411, 412, 415, 417, 420, 420, 426, 428, 434, 434, 443, 446, 451, 452, 470, 473, 511, 512, 520, 536, 539, 549, 551, 557, 564, 570, 584, 595, 599, 602, 604, 606, 613, 621, 631, 634, 655, 667, 675, 686], "ζ = 1/2": [77, 80, 85, 87, 138, 148, 162, 168, 171, 175, 185, 196, 198, 199, 205, 221, 234, 236, 238, 244, 253, 254, 256, 259, 287, 289, 300, 331, 351, 355, 359, 362, 363, 368, 368, 375, 376, 380, 388, 389, 398, 399, 404, 406, 410, 411, 415, 416, 420, 421, 425, 426, 431, 431, 442, 445, 460, 462, 463, 470, 513, 520, 524, 525, 531, 540, 551, 556, 568, 568, 591, 593, 600, 602, 607, 607, 614, 619, 622, 632, 662, 673, 681, 684]}}, "density_of_states": {"bin_width_cm-1": 40, "percent_of_modes": [0, 1, 2, 5, 7, 8, 6, 4, 6, 12, 14, 7, 1, 8, 8, 6, 4, 1]}, "mean_frequency_cm-1": 393, "mean_frequency_by_element_cm-1": {"Mg": 348, "Zn": 189, "V": 292, "O": 464}, "debye_temperature_of_the_mean_frequency_K": 754, "widest_gap_cm-1": 29, "branch_groups": [{"branches": 60, "range_cm-1": [0, 479], "kinetic_energy_percent": {"O": 46, "V": 37, "Mg": 13}}, {"branches": 24, "range_cm-1": [508, 694], "kinetic_energy_percent": {"O": 86}}], "zero_point_energy_meV_per_atom": 73.1, "vibrational_free_energy_meV_per_atom": {"50 K": 73, "100 K": 72, "200 K": 67, "298 K": 54, "600 K": -18, "1000 K": -170}, "vibrational_entropy_J_per_K_mol_atoms": {"50 K": 0.4, "100 K": 2.5, "200 K": 8.9, "298 K": 15.3, "600 K": 30.0, "1000 K": 42.1}, "isochoric_heat_capacity_J_per_K_mol_atoms": {"50 K": 1.2, "100 K": 5.3, "200 K": 13.7, "298 K": 18.3, "600 K": 23.0, "1000 K": 24.2}, "isochoric_specific_heat_at_298_K_J_per_g_K": 0.641, "mean_on_site_force_constant_N_per_m": {"Mg": 196, "Zn": 168, "V": 309, "O": 220}, "rms_displacement_along_one_axis_at_298_K_Å": {"Mg": 0.07, "Zn": 0.072, "V": 0.062, "O": 0.07}, "rms_displacement_along_one_axis_at_0_K_Å": {"Mg": 0.048, "Zn": 0.04, "V": 0.038, "O": 0.052}, "rms_displacement_by_axis_at_298_K_Å": {"Mg": {"a": 0.07, "b": 0.07, "c": 0.071}, "Zn": {"a": 0.071, "b": 0.071, "c": 0.072}, "V": {"a": 0.061, "b": 0.062, "c": 0.062}, "O": {"a": 0.07, "b": 0.069, "c": 0.07}}}, "ground_state": {"method": "r²SCAN+U", "program": "dft", "energy_above_hull_meV_per_atom": 0, "magnetic_order": "antiferromagnetic"}, "notes_on_the_results": {"notes": ["The zone's boundary is listed only where a wave doubles the cell. The softest mode there has 47% of its kinetic energy on V, 28% on O and 20% on Zn, and moves the atoms mostly along a. Zn moves furthest.", "The forces are those of its calculated antiferromagnetic order at 0 K.", "Its d or f orbitals are ordered, and how its modes split depends on which of their states the search found.", "The remaining notes are on the crystal's structure and ground state.", "The crystal's structure is within 0.1 Å of space group C222.", "The crystal's relaxation began in space group P-4m2 with 28 atoms in the primitive cell, and didn't keep that symmetry."]}, "run_times": {"this_property": ["r²SCAN+U single point, 382 runs (spin-polarised): from 98 s (56 atoms, 4×4×4 k-mesh) to 15 min (112 atoms, 32 k-points) on 16 vCPUs (Intel Xeon), summing to 38 h.", "PBEsol+U single point, 2 runs (56 atoms, 3×3×3 k-mesh, spin-polarised): 32 to 43 s each on 16 vCPUs (Intel Xeon).", "PBEsol+U search for the lowest filling of the orbitals (56 atoms, 4 k-points, spin-polarised, light settings): 2.1 min on 16 vCPUs (Intel Xeon).", "PBEsol+U relaxation, 2 runs (56 atoms, spin-polarised): 2.1 min (3×3×3 k-mesh, 8 steps) and 2.7 min (90 k-points, 2 steps) on 16 vCPUs (Intel Xeon).", "PBEsol+U single point with band energies, 3 runs (56 atoms, 90 k-points, spin-polarised): from 95 s (bands at 14 k-points) to 6.8 min (bands at 54 k-points) on 16 vCPUs (Intel Xeon), summing to 10 min.", "PBEsol+U DFPT permittivity and Born charges with their ground state (56 atoms, 36 k-points, further k-points of its own for the field's response, spin-polarised): 22 min on 16 vCPUs (Intel Xeon).", "phonopy, phonon spectrum and thermal properties from given force constants (28 atoms): 21 s on 4 vCPUs (Intel Xeon).", "phonopy, phonon density of states from given force constants (28 atoms): 7 s on 4 vCPUs (Intel Xeon).", "phonopy, phonon dispersion from given force constants (28 atoms): 2 s on 4 vCPUs (Intel Xeon).", "Together these used 620 vCPU-hours."]}}